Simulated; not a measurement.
{"formula": "FeRhPdCu", "space_group": "F-43m", "property": "plasma frequency and Fermi velocity", "method": {"name": "r²SCAN", "program": "The DFT code and BoltzTraP2 26.3.1", "known_error": "In our tests on 28 metals, its plasma frequencies missed the measured ones by 13% in the median and were mostly too high, most of all in the magnets Fe and FeSn, at 1.7 and 2.6 times the measured."}, "notes": ["BoltzTraP2 interpolated the bands from 816 irreducible k-points. The sums over the Fermi surface are at 300 K, without spin–orbit coupling. The plasma frequency is Drude's, unscreened. All electrons are taken to have one mean free path λ, which isn't calculated. Correlations that make electrons heavier are left out.", "These are the figures of the magnetic order that is given, and can change much with that order.", "The remaining notes are on the crystal's structure and ground state.", "r²SCAN puts the magnetic metals Cr, Fe and Co too low in energy beside many of their compounds, so one that has been made can seem unstable, most of all where that element is among its competing phases.", "r²SCAN can give a metal moments that are too large, or that the real one lacks, and can choose the wrong order."], "caution": "The crystal's structure or ground state is in some doubt; see the notes after the results.", "structure": {"cell": {"a": 5.959}, "sites": [["Fe", "4a", 0, 0, 0], ["Rh", "4c", 0.25, 0.25, 0.25], ["Pd", "4d", 0.75, 0.75, 0.75], ["Cu", "4b", 0.5, 0.5, 0.5]], "relaxed_in": "r²SCAN", "starting_structure": "a calculated one from the Alexandria database"}, "values": {"plasma_frequency_eV": 5.04, "rms_fermi_velocity_1e5_m_per_s": 6.68, "resistivity_times_mean_free_path_1e-16_ohm_m2": 14.5, "spin_polarisation_of_current_percent": 55}, "ground_state": {"method": "r²SCAN", "program": "dft", "energy_above_hull_meV_per_atom": 49, "magnetic_order": "ferromagnetic"}, "notes_on_the_results": {"notes": ["The mean plasma frequency is 4.44 eV for the majority spin and 2.38 eV for the minority spin, which add in squares. In these sums the two spins have 0.10 and 0.18 states per eV and atom, with root-mean-square velocities of 9.79 and 3.95 × 10⁵ m/s. With one relaxation time, the current's spin polarisation is 55%, in favour of the majority spin.", "The remaining notes are on the crystal's structure and ground state.", "The ground state leaves out spin–orbit coupling, which is strong on Rh, and can change or remove the moments, and with them the order and any gap."]}, "run_times": {"this_property": ["r²SCAN single point with band energies, 6 runs (4 atoms, 16×16×16 k-mesh, spin-polarised): from 20 s (bands at 56 k-points) to 52 s (bands at 320 k-points) on 4 vCPUs (AMD EPYC), summing to 3.3 min.", "r²SCAN single point with band energies (4 atoms, 16×16×16 k-mesh, bands at 816 k-points, spin-polarised): 21 s on 16 vCPUs (AMD EPYC).", "BoltzTraP2, band interpolation and Boltzmann transport, 4 runs (4 atoms, 8 bands): from 15 s (56 irreducible k-points) to 24 s (816 irreducible k-points) on 4 vCPUs (AMD EPYC), summing to 73 s.", "Together these used 24 vCPU-minutes."]}}